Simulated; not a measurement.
{"formula": "GdFeO3", "space_group": "Pnma", "property": "lattice thermal conductivity", "of": {"temperature_K": 600}, "method": {"name": "the phonons' Boltzmann equation with three-phonon, four-phonon and isotope scattering but none by spins, and wave-like tunnelling between branches, on forces from r²SCAN+U", "program": "The DFT code, phono3py 4.13 and FourPhonon 1.3, with our own scripts for the force constants", "known_error": "In our test of r²SCAN near 300 K on 7 crystals with such strongly damped phonons, it was typically a factor of 1.4 from the measured value, and mostly too low. None of those was a metal or a magnet, or held hydrogen."}, "notes": ["The conductivity is a mean over directions, for the perfect lattice as it is at 0 K, whether or not that survives to this temperature.", "The force constants were fitted to the forces in 70 randomly displaced supercells, with Born charges found by perturbation theory with PBEsol+U, on the crystal as relaxed in that, with a U of 3.5 eV on Fe.", "The strongest bonds set the cubic forces' share, which says little of a loosely held atom.", "The carriers' medians are weighted by the heat that each mode carries, and that of the free path needn't be the product of the other two. These medians follow whichever modes still carry the heat, so more scattering can raise them.", "Branches are counted from the lowest at each wavevector.", "The phonons' mesh has 315 wavevectors, and a listed mode's share of the heat is that of all its equivalent wavevectors together. The modes nearest Γ also stand for the longer waves that the mesh misses, so their shares, and those of the lowest frequencies, depend on the mesh.", "Tunnelling between branches is in the conductivity, and is left out of the shares of the heat and of the medians.", "The heat capacity and the diffusivity too are the vibrations' alone.", "Wavevectors q are in the reciprocal axes of the conventional cell.", "The remaining notes are on the crystal's structure and ground state.", "In our tests on oxides, the gap in r²SCAN with a U missed measured ones by 0.5 eV on average, and was about as often too wide as too narrow.", "r²SCAN+U can choose the wrong magnetic order, or give one to a crystal that really has none."], "caution": "Some of these results are doubtful; see the notes after them.", "structure": {"cell": {"a": 5.619, "b": 7.684, "c": 5.347}, "sites": [["Gd", "4c", 0.0638, 0.25, 0.4831], ["Fe", "4a", 0, 0, 0], ["O", "4c", 0.4653, 0.25, 0.6039], ["O", "8d", 0.1987, 0.554, 0.6967]], "relaxed_in": "r²SCAN+U (U = 2.5 eV on Fe)", "starting_structure": "a measured one from the Crystallography Open Database"}, "values": {"conductivity_W_per_m_K": 2.9, "conductivity_by_axis_W_per_m_K": {"a": 2.8, "b": 3.0, "c": 3.1}, "isotopically_pure_conductivity_W_per_m_K": 3.0, "conductivity_in_100_nm_grains_W_per_m_K": 2.4, "conductivity_by_axis_within_one_100_nm_grain_W_per_m_K": {"a": 2.3, "b": 2.5, "c": 2.4}, "frequency_below_which_heat_is_carried_in_100_nm_grains_cm-1": {"50%": 67, "90%": 321}, "percent_of_heat_by_the_lowest_three_branches_in_100_nm_grains": 63, "lattice_thermal_diffusivity_mm2_per_s": 0.87, "isochoric_heat_capacity_MJ_per_m3_K": 3.38, "heat_carriers": {"median_free_path_nm": 22, "median_speed_km_per_s": 2.9, "median_lifetime_ps": 6.7, "percent_of_heat_capacity_that_carries_half_the_heat": 0.4}, "frequency_below_which_heat_is_carried_cm-1": {"50%": 62, "90%": 258}, "percent_of_heat_by_frequency_cm-1": {"0 to 50": 34, "50 to 100": 41, "100 to 150": 6, "150 to 200": 3, "200 to 250": 5, "250 to 300": 3, "300 to 350": 1, "350 to 400": 2, "over 400": 5}, "percent_of_heat_by_branch": {"1": 19, "2": 26, "3": 28, "4": 2, "5": 1, "6": 1, "7 to 60": 25}, "modes_that_carry_the_most_heat": [{"branch": 3, "at": "q = (0, 0, 1/9)", "equivalent_wavevectors": 2, "frequency_cm-1": 43, "speed_km_per_s": 6.0, "lifetime_ps": 25, "percent_of_heat": 6.7}, {"branch": 3, "at": "q = (1/7, 1/5, 0)", "equivalent_wavevectors": 4, "frequency_cm-1": 76, "speed_km_per_s": 5.3, "lifetime_ps": 8.4, "percent_of_heat": 3.8}, {"branch": 3, "at": "q = (1/7, 0, 0)", "equivalent_wavevectors": 2, "frequency_cm-1": 51, "speed_km_per_s": 5.5, "lifetime_ps": 12, "percent_of_heat": 3.7}, {"branch": 3, "at": "q = (0, 1/5, 0)", "equivalent_wavevectors": 2, "frequency_cm-1": 51, "speed_km_per_s": 5.5, "lifetime_ps": 11, "percent_of_heat": 3.2}, {"branch": 3, "at": "q = (0, 1/5, 1/9)", "equivalent_wavevectors": 4, "frequency_cm-1": 67, "speed_km_per_s": 5.3, "lifetime_ps": 6.9, "percent_of_heat": 3.1}, {"branch": 3, "at": "q = (1/7, 0, 1/9)", "equivalent_wavevectors": 4, "frequency_cm-1": 67, "speed_km_per_s": 5.5, "lifetime_ps": 6.1, "percent_of_heat": 2.9}, {"branch": 2, "at": "q = (0, 0, 1/9)", "equivalent_wavevectors": 2, "frequency_cm-1": 24, "speed_km_per_s": 3.4, "lifetime_ps": 33, "percent_of_heat": 2.8}, {"branch": 2, "at": "q = (1/7, 0, 1/9)", "equivalent_wavevectors": 4, "frequency_cm-1": 40, "speed_km_per_s": 3.4, "lifetime_ps": 15, "percent_of_heat": 2.6}], "heat_capacity_weighted_anharmonic_linewidth_percent_of_frequency": 5.5, "cubic_forces_at_classical_thermal_displacements_percent_of_harmonic": 20, "four_phonon_percent_of_heat_carrying_phonons_scattering": 13, "tunnelling_percent_of_conductivity": 22}, "ground_state": {"method": "r²SCAN+U", "program": "dft", "energy_above_hull_meV_per_atom": 0, "magnetic_order": "antiferromagnetic", "kind_of_order_is_decided_in_this_method": false}, "notes_on_the_results": {"notes": ["The forces are those of the antiferromagnetic state that was calculated, at 0 K. Its spins then have less symmetry than the crystal, so the fit averages the force constants over their domains, and misses the harmonic forces by 0.2%. Heat that the spins carry is left out, and so is their scattering of phonons. That scattering would lower the lattice's part, above all where the spins are disordered. In our test at 300 K, MnF₂, MnO and MnTe, and NiO and Fe₂O₃ with a U, came out at 0.7 to 1.4 times their measured conductivities, but Cr₂O₃ at 3.4 times.", "The conductivity would be 13% higher without four-phonon scattering, and unchanged in the relaxation-time approximation.", "Our own correction for the longest sound waves, which phono3py's mesh samples poorly, gives 14% of the conductivity.", "The grains' walls are taken to scatter every phonon. The conductivity in grains includes 0.64 W/(m K) of tunnelling, which was calculated again with the walls' scattering added to the modes' widths. The values by axis within one grain include tunnelling.", "Tunnelling isn't calculated again for the mean values without four-phonon scattering and with one isotope of each element, but is held at 0.64 W/(m K).", "By the fitted force constants, the lowest optical mode at Γ is 84 cm⁻¹, moving the atoms mostly along b, with 85% of its kinetic energy on Gd; and the lowest mode of the waves that double the cell, at q = (0, 1/2, 0), is 68 cm⁻¹, moving the atoms mostly along c, with 70% of its kinetic energy on Gd, 16% on Fe and 14% on O. A mode can be low because its atoms are heavy, so these shares needn't show which atom is held most loosely.", "At 600 K its phonons are strongly damped. Heat then also shifts their frequencies, which is left out, and can change the value by a third or more.", "A separate calculation of its harmonic spectrum, by frozen waves, found no imaginary mode at its own wavevectors.", "The remaining notes are on the crystal's structure and ground state.", "Learned potentials relaxed some other structures of this formula and put them higher, and DFT didn't calculate them, so one may still be lower.", "The magnetic order is undecided, since the lowest states are too close to rank with confidence."]}, "run_times": {"this_property": ["Drawing of randomly displaced supercells: 3 s on 4 vCPUs (Intel Xeon).", "r²SCAN+U single point, 74 runs (spin-polarised): from 16 s (80 atoms, 4 k-points) to 78 s (100 atoms, 2×2×2 k-mesh) on 16 vCPUs (AMD EPYC), summing to 48 min.", "PBEsol+U single point (20 atoms, 36 k-points, spin-polarised): 25 s on 4 vCPUs (AMD EPYC).", "PBEsol+U single point (20 atoms, 180 k-points, spin-polarised): 21 s on 16 vCPUs (AMD EPYC).", "PBEsol+U relaxation (20 atoms, 36 k-points, spin-polarised, 6 steps): 14 s on 16 vCPUs (AMD EPYC).", "PBEsol+U single point with band energies, 2 runs (20 atoms, 180 k-points, spin-polarised): 23 s (bands at 5 k-points) and 48 s (bands at 102 k-points) on 16 vCPUs (AMD EPYC).", "PBEsol+U DFPT permittivity and Born charges with their ground state (20 atoms, 72 k-points, further k-points of its own for the field's response, spin-polarised): 59 s on 16 vCPUs (AMD EPYC).", "phono3py and FourPhonon, phonon Boltzmann transport with three-phonon scattering and randomly sampled four-phonon processes, after a fit of force constants to given forces (20 atoms, 315 three-phonon q-points): 5.7 min on 16 vCPUs (AMD EPYC).", "Together these used 15 vCPU-hours."]}}